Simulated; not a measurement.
{"step": "Ni(CH2CHCH2)2* → Ni(CH2CHCH2)(CH2CCH2)* + H*", "covered_by": "CH3*, 6 in the cell, or 5.2 a nm²", "face": "NiSi₂(111)", "about": "Part of a network of reactions for the thermal atomic layer deposition of NiSi2 on itself. The slab was cut from the crystal at rev-vdW-DF2's lattice (a = 5.437 Å), and is 10.9 Å thick, with its lowest 50% of atoms held and Si outermost. In rev-vdW-DF2 it had the lowest surface energy of 18 endings of 9 low-index faces that aren't polar, each in its smallest cell, at chemical potentials midway between those of the film's equilibria with its two neighbouring solids. In rev-vdW-DF2's tests of this slab with Cl, CO and an adatom, a finer k-mesh than the energies' moved an energy of adsorption by up to 0.02 eV (2.5%), a wider cell (where the site was the same) by 0.009 eV (1.1%), and more held layers by 0.01 eV (1.2%), where the percentages are of those energies' mean size.", "method": "Plane-wave PAW DFT in our DFT code. rev-vdW-DF2 made the structures and vibrations, from starts that learned potentials proposed, and r²SCAN+rVV10, optB88-vdW and RPBE are single points on those structures. optB88-vdW is close kin to rev-vdW-DF2, so their agreement shows little. RPBE has no dispersion, so it binds large fragments too weakly, to the slab and to each other. A star marks what is adsorbed. Energies are electronic, with no zero-point energy unless they say so. PET-MAD ran with D3 dispersion. The slab is Ni36Si72, with its lowest 54 atoms held, in a cell of 1.15 nm² by 27.5 Å, with a dipole correction. Its k-mesh is 2×2 shifted for structures and 3×3 shifted for energies, which are extrapolated from a Gaussian smearing of 0.2 eV. Each energy had a search for lower electronic states. rev-vdW-DF2's also tested for a magnet, and the other methods have spin only where it found one. In a bond or a structure the slab's atoms are marked (s) and the layer's (l), and z is from the slab's highest atom under the layer alone. Atoms count as bonded within 1.22 times the sum of their covalent radii plus 0.1 Å, and hollows of different stacking aren't told apart. Wavenumbers are with the slab held still, so by the reduced mass the stretch of a bond to one of its atoms is too low, by up to about half where that atom is much the lighter. The layer is held still too, so the stretch of a heavy atom's bond to one of its light atoms can be several times too low. The layer's copies are spectators, and whatever the equation names is added to them. Every structure has that same count, which stay whole on the slab but are arranged anew, and its energy is taken against the layer alone, as its own search arranged it, which needn't be the lowest way. What is added can squeeze the spectators into the rest of a small cell, which can cost more than on a wide face at this coverage. Only a metal atom that is added, bare or in a complex, may bond to spectators, and not if one of its ligands is their like. Any other bond to one counts as another species, and so as another step. Whether such a layer would form, or last at a process's temperature, isn't tested here. Each reactant and product is at its lowest found, in a cell of its own with the whole layer. But Ni(CH2CHCH2)2* was sought by landing the free molecule, so a lower form may lie behind a barrier. A path may pass through such a form, and the values still count from the given one.", "the_layer_alone_in_rev-vdW-DF2": {"copies_by_their_bonds": {"C to 1 Si": 6}}, "search": "The learned potential PET-MAD began 18 scans and 40 guesses with the bonds half made, tried tops in 112 further arrangements of the spectators, and refined the lowest. DFT tried 3 of its lowest paths, and a lower one may exist. Moves between sites, of the spectators too, are taken to be faster than the step.", "known_errors": ["Against 15 barriers of small molecules on Ru, Rh, Ir and NiAl, derived from measurements (three are those of functionals that match molecular beams, one of them RPBE), the mean absolute error was 0.41 eV (46% of the mean size) in rev-vdW-DF2, 0.50 (55%) in r²SCAN+rVV10, 0.35 (39%) in optB88-vdW and 0.16 (18%) in RPBE. On average rev-vdW-DF2 put the 7 from the gas 0.56 eV (77%) too low, the 5 splittings on the surface 0.29 eV (31%) too low and the 3 recombinations 0.28 eV (22%) too high. In rev-vdW-DF2, 29 differences between them of over 0.2 eV (0.87 on average) were 58% off, and 86% had the right sign. So rev-vdW-DF2 missed our pass mark (0.2 eV and 25%, with differences under 50% off and 85% right in sign). RPBE met it. Trends between faces are barely tested. No measured case had a halogen, a precursor or a large ligand, or was on Mo or a silicide.", "In all 26 whole reactions that were checked against tabulated enthalpies (of metal halides, carbonyls and RuO₄), all four methods put the way from the gaseous precursor to the film too far uphill, by a mean 1.6 to 1.9 eV a molecule (47% to 57% of the mean size). Their spread doesn't show this error, and how it's shared among the steps is unknown.", "That check is of clean faces. Among spectators only two values were checked, water's binding among O on Ru and CO's barrier to burning among O on Rh (with 0.44 of a layer, against the measured 0.5), and the mean absolute error was 0.18 eV (20% of the mean size) in rev-vdW-DF2, 0.33 (37%) in r²SCAN+rVV10, 0.18 (21%) in optB88-vdW and 0.27 (30%) in RPBE. These are too few for a pass.", "A lower arrangement may exist. A fragment that is no step's reactant has seldom had such a start.", "Of 161 random states and tops on covered faces, a search twice as long from another seed found one lower by over 0.1 eV for 29 (18%), by 1.12 eV at most, and only a higher one for 25. It found one for 1 of the 2 that had none.", "In 14 random cases with no spin in the narrower cells, VASP's r²SCAN+rVV10 gave the saddles' heights over their two ends within 0.008 eV of this program's on average (1.0% of their mean size), and 0.04 eV at worst."], "outcome": "The top is a saddle that was converged on DFT's forces, with a negative curvature along its mode. DFT relaxations from its two sides gave the structures before and after it. Those could stop at 0.05 eV/Å, so either may be a shelf and no true minimum.", "top_above_the_reactants_eV": {"covered": {"rev-vdW-DF2": 1.62, "r²SCAN+rVV10": 1.72, "optB88-vdW": 1.68, "RPBE": 1.79, "range": "0.17 eV, 10% of their mean size (0.10 eV without RPBE)"}, "clean": {"rev-vdW-DF2": 1.43, "r²SCAN+rVV10": 1.5, "optB88-vdW": 1.45, "RPBE": 1.41}}, "top_above_the_free_molecule_eV": {"clean": {"rev-vdW-DF2": -1.47, "r²SCAN+rVV10": -1.68, "optB88-vdW": -1.53, "RPBE": -0.11}}, "rise_of_the_top_from_the_clean_face_eV": {"rev-vdW-DF2": 1.47, "r²SCAN+rVV10": 1.49, "optB88-vdW": 1.49, "RPBE": 2.38, "range": "0.91 eV, 53% of their mean size (0.02 eV without RPBE)", "signs": "agree"}, "entrance": "PET-MAD pressed the molecule through the layer onto the slab and lifted it off in several ways, and DFT relaxed only the highest point of the lowest one or two, with the height of its centre held and springs that keep its bonds from stretching far, which can raise it. A point whose layer then moved by over 0.8 Å is passed over, so the easiest way in may be lower. It lay 3.8 Å from the slab, and at -0.22 eV against the free molecule in rev-vdW-DF2. So no clear barrier over the gas was seen, but the potential may hide one further in. The layer moved by up to 0.4 Å in that relaxation, so a point further in may lie higher.", "rates": {"about": "By transition-state theory, at kT/h over the highest in free energy of the top and the two sides, with no tunnelling, diffusion or count of equivalent paths. Where two fragments meet, a constant is per site, and is to be multiplied by both coverages. The adsorbate's atoms vibrate harmonically on a rigid slab, with imaginary modes and those under 50 cm⁻¹ raised to that, which understates the entropy of what is loosely bound. They leave out the layer's own vibrations and the entropy of its arrangements. The products apart have no energy here, so no rise to them is counted.", "°C": [200, 300, 400], "forward": {"rev-vdW-DF2_zero_point_change_to_the_top_eV": -0.17, "rev-vdW-DF2_prefactor_over_the_top_at_300_°C_per_s": "5.0e+12", "log10_rate_constant_per_s": {"rev-vdW-DF2": [-2.8, -0.1, 1.9], "r²SCAN+rVV10": [-3.8, -0.9, 1.2], "optB88-vdW": [-3.4, -0.6, 1.5], "RPBE": [-4.6, -1.5, 0.7], "range": [1.8, 1.4, 1.2], "range_without_RPBE": [1.0, 0.8, 0.7]}}}, "in_rev-vdW-DF2": {"apart": {"Ni(CH2CHCH2)2*": "Ni to 1 Si; C to 1 Si (×2)", "H*": "H to 1 Si"}, "along_the_path": {"before": {"eV_against_the_top_on_the_structures_mesh": -1.46, "parting_C5–H6_Å": 1.09, "bonded": "Ni to 1 Ni and 2 Si; C to 1 Si (×2)"}, "top": {"eV_against_the_top_on_the_structures_mesh": 0.0, "parting_C5–H6_Å": 1.54, "bonded": "Ni to 1 Ni and 2 Si; C to 1 Si (×3); H to 1 Si"}, "after": {"eV_against_the_top_on_the_structures_mesh": -0.63, "parting_C5–H6_Å": 2.48, "bonded": "Ni to 1 Ni and 2 Si; C to 1 Si (×3); H to 1 Ni and 1 Si"}}, "at_the_top": {"bonds_to_the_slab_Å": {"Ni1–Si(s)": [2.28, 2.31], "Ni1–Ni(s)": [2.7], "C5–Si(s)": [2.13], "H6–Si(s)": [1.67], "C7–Si(s)": [1.91], "C10–Si(s)": [1.95]}, "own_bonds_Å": {"Ni1–C2": 2.08, "Ni1–C5": 1.97, "C2–C5": 1.41, "C5–C7": 1.51, "Ni1–C13": 2.17, "C10–C13": 1.5, "Ni1–C15": 2.03, "C13–C15": 1.39}, "bader_charge_e": -1.86, "bader_charges_e": {"Ni1": 0.17, "C2": -0.14, "C5": -0.47, "C7": -0.61, "C10": -0.58, "C13": -0.07, "C15": -0.14}, "work_function_eV": {"the_layer_alone": 4.17, "with_it": 3.73}, "wavenumbers_cm-1": "1146i 89 104 126 166 171 207 217 234 312 323 363 369 379 447 467 515 610 651 669 686 705 847 867 886 888 927 1012 1031 1050 1069 1082 1130 1164 1245 1287 1367 1372 1388 1442 1496 1561 2901 2934 2982 2994 3002 3027 3036 3076 3153", "to_the_nearest_spectators_Å": ["H11–H(l) 2.03", "H12–H(l) 2.04", "H8–H(l) 2.20"]}}, "notes": ["The two faces' tops are bound in unlike ways, so their difference includes a change of path.", "In RPBE the reactant lies above the free molecule at this structure, so barriers and rates from that state mean little there."], "notes_on_the_results": {"doubts": ["The top, with the layer, moves an atom of the slab by about 0.98 Å, so it doesn't simply lie on the face as that was cut."]}, "run_times": ["a search for a fragment's layers with the learned potential PET-MAD (180 atoms): 7,710 s on 16 vCPUs (AMD EPYC).", "anneals by molecular dynamics, and relaxations with a learned potential, and not DFT (132 atoms): 97 s on one shared H100.", "relaxations with a learned potential, and not DFT (132 atoms): 1 s on one shared H100.", "rev-vdW-DF2 relaxation of a slab in our DFT code, 4 runs (132 atoms): 87 to 501 s each on 16 vCPUs (AMD EPYC, Intel Xeon).", "rev-vdW-DF2 single point on a slab in our DFT code, with a search for lower electronic states, 3 runs (132 to 149 atoms): 97 to 1,307 s each on 16 vCPUs (AMD EPYC, Intel Xeon).", "a search for a fragment's poses with the learned potential PET-MAD (125 atoms): 778 s on 16 vCPUs (AMD EPYC).", "a search for a step's saddles with the learned potential PET-MAD, 2 runs (125 to 149 atoms): 1,811 to 2,332 s each on 16 vCPUs (AMD EPYC, Intel Xeon).", "a search for a fragment's poses among spectators with the learned potential PET-MAD (149 atoms): 1,860 s on 16 vCPUs (Intel Xeon).", "rev-vdW-DF2 search for a saddle and its ends in our DFT code, with the learned potential PET-MAD choosing the steps (149 atoms): 3,109 s on 16 vCPUs (Intel Xeon).", "r²SCAN+rVV10 single point on a slab in our DFT code, with a search for lower electronic states, 2 runs (132 to 149 atoms): 200 to 697 s each on 16 vCPUs (AMD EPYC, Intel Xeon).", "optB88-vdW single point on a slab in our DFT code, with a search for lower electronic states, 2 runs (132 to 149 atoms): 85 to 150 s each on 16 vCPUs (AMD EPYC, Intel Xeon).", "RPBE single point on a slab in our DFT code, with a search for lower electronic states, 2 runs (132 to 149 atoms): 65 to 181 s each on 16 vCPUs (AMD EPYC, Intel Xeon).", "rev-vdW-DF2 force constants of an adsorbate by finite differences in our DFT code, 3 runs (149 atoms): 923 to 1,219 s each on 16 vCPUs (Intel Xeon)."]}